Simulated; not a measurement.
{"step": "CH3CH2OH* → CH3CHOH* + H*", "covered_by": "CO*, 12 in the cell, or 10.7 a nm²", "face": "Mo(110)", "about": "Part of a network of reactions for the thermal atomic layer deposition of Mo on itself. The slab was cut from the crystal at rev-vdW-DF2's lattice (a = 3.149 Å), and is 6.7 Å thick, with its lowest 50% of atoms held. In rev-vdW-DF2's tests of this slab with Cl, CO and an adatom, a finer k-mesh than the energies' moved an energy of adsorption by up to 0.03 eV (1.5%), a wider cell (where the site was the same) by 0.02 eV (0.8%), and more held layers by 0.02 eV (0.9%), where the percentages are of those energies' mean size. ", "method": "Plane-wave PAW DFT in our DFT code. rev-vdW-DF2 made the structures and vibrations, from starts that learned potentials proposed, and r²SCAN+rVV10, optB88-vdW and RPBE are single points on those structures. optB88-vdW is close kin to rev-vdW-DF2, so their agreement shows little. RPBE has no dispersion, so it binds large fragments too weakly, to the slab and to each other. A star marks what is adsorbed. Energies are electronic, with no zero-point energy unless they say so. PET-MAD ran with D3 dispersion. The slab is Mo64, with its lowest 32 atoms held, in a cell of 1.12 nm² by 25 Å, with a dipole correction. Its k-mesh is 2×2 shifted for structures and 3×3 for energies, which are extrapolated from a Gaussian smearing of 0.2 eV. Each energy had a search for lower electronic states. rev-vdW-DF2's also tested for a magnet, and the other methods have spin only where it found one. In a bond or a structure the slab's atoms are marked (s) and the layer's (l), and z is from the slab's highest atom under the layer alone. Atoms count as bonded within 1.22 times the sum of their covalent radii plus 0.1 Å, and hollows of different stacking aren't told apart. Wavenumbers are with the slab held still, so by the reduced mass the stretch of a bond to one of its atoms is too low, by up to about half where that atom is much the lighter. The layer is held still too, so the stretch of a heavy atom's bond to one of its light atoms can be several times too low. The layer's copies are spectators, and whatever the equation names is added to them. Every structure has that same count, which stay whole on the slab but are arranged anew, and its energy is taken against the layer alone, as its own search arranged it, which needn't be the lowest way. What is added can squeeze the spectators into the rest of a small cell, which can cost more than on a wide face at this coverage. Only a metal atom that is added, bare or in a complex, may bond to spectators, and not if one of its ligands is their like. Any other bond to one counts as another species, and so as another step. Whether such a layer would form, or last at a process's temperature, isn't tested here. Each reactant and product is at its lowest found, in a cell of its own with the whole layer.", "the_layer_alone_in_rev-vdW-DF2": {"copies_by_their_bonds": {"C to 1 Mo": 8, "C to 3 Mo": 4}}, "search": "The learned potential PET-MAD began 18 scans and 40 guesses with the bonds half made, tried tops in 112 further arrangements of the spectators, and refined the lowest. DFT tried 3 of its lowest paths, and a lower one may exist. Moves between sites, of the spectators too, are taken to be faster than the step.", "known_errors": ["Against 15 barriers of small molecules on Ru, Rh, Ir and NiAl, derived from measurements (three are those of functionals that match molecular beams, one of them RPBE), the mean absolute error was 0.41 eV (46% of the mean size) in rev-vdW-DF2, 0.50 (55%) in r²SCAN+rVV10, 0.35 (39%) in optB88-vdW and 0.16 (18%) in RPBE. On average rev-vdW-DF2 put the 7 from the gas 0.56 eV (77%) too low, the 5 splittings on the surface 0.29 eV (31%) too low and the 3 recombinations 0.28 eV (22%) too high. In rev-vdW-DF2, 29 differences between them of over 0.2 eV (0.87 on average) were 58% off, and 86% had the right sign. So rev-vdW-DF2 missed our pass mark (0.2 eV and 25%, with differences under 50% off and 85% right in sign). RPBE met it. Trends between faces are barely tested. No measured case had a halogen, a precursor or a large ligand, or was on Mo or a silicide.", "That check is of clean faces. Among spectators only two values were checked, water's binding among O on Ru and CO's barrier to burning among O on Rh (with 0.44 of a layer, against the measured 0.5), and the mean absolute error was 0.18 eV (20% of the mean size) in rev-vdW-DF2, 0.33 (37%) in r²SCAN+rVV10, 0.18 (21%) in optB88-vdW and 0.27 (30%) in RPBE. These are too few for a pass.", "A lower arrangement may exist. A fragment that is no step's reactant has seldom had such a start.", "Of 161 random states and tops on covered faces, a search twice as long from another seed found one lower by over 0.1 eV for 29 (18%), by 1.12 eV at most, and only a higher one for 25. It found one for 1 of the 2 that had none.", "In 14 random cases with no spin in the narrower cells, VASP's r²SCAN+rVV10 gave the saddles' heights over their two ends within 0.008 eV of this program's on average (1.0% of their mean size), and 0.04 eV at worst."], "outcome": "The top is a saddle that was converged on DFT's forces, with a negative curvature along its mode. DFT relaxations from its two sides gave the structures before and after it. Those could stop at 0.05 eV/Å, so either may be a shelf and no true minimum.", "top_above_the_reactants_eV": {"covered": {"rev-vdW-DF2": 1.15, "r²SCAN+rVV10": 1.05, "optB88-vdW": 1.35, "RPBE": 1.74, "range": "0.69 eV, 52% of their mean size (0.30 eV without RPBE)"}, "clean": {"rev-vdW-DF2": 0.66, "r²SCAN+rVV10": 0.69, "optB88-vdW": 0.74, "RPBE": 0.78}}, "top_above_the_free_molecule_eV": {"covered": {"rev-vdW-DF2": 0.66, "r²SCAN+rVV10": 0.33, "optB88-vdW": 0.88, "RPBE": 2.8, "range": "2.47 eV, 212% of their mean size (0.55 eV without RPBE)", "signs": "agree"}, "clean": {"rev-vdW-DF2": -0.27, "r²SCAN+rVV10": -0.38, "optB88-vdW": -0.22, "RPBE": 0.65}}, "top_above_the_products_eV": {"covered": {"rev-vdW-DF2": 1.11, "r²SCAN+rVV10": 0.96, "optB88-vdW": 1.25, "RPBE": 2.29, "range": "1.33 eV, 95% of their mean size (0.29 eV without RPBE)"}, "clean": {"rev-vdW-DF2": 1.12, "r²SCAN+rVV10": 1.24, "optB88-vdW": 1.12, "RPBE": 1.01}}, "reaction_energy_eV": {"covered": {"rev-vdW-DF2": 0.04, "r²SCAN+rVV10": 0.1, "optB88-vdW": 0.1, "RPBE": -0.55, "range": "0.65 eV, 329% of their mean size (0.06 eV without RPBE)", "signs": "differ, but only by RPBE's"}, "clean": {"rev-vdW-DF2": -0.47, "r²SCAN+rVV10": -0.54, "optB88-vdW": -0.39, "RPBE": -0.23}}, "rise_of_the_top_from_the_clean_face_eV": {"rev-vdW-DF2": 0.92, "r²SCAN+rVV10": 0.71, "optB88-vdW": 1.11, "RPBE": 2.15, "range": "1.44 eV, 118% of their mean size (0.40 eV without RPBE)", "signs": "agree"}, "rates": {"about": "By transition-state theory, at kT/h over the highest in free energy of the top and the two sides, with no tunnelling, diffusion or count of equivalent paths. Where two fragments meet, a constant is per site, and is to be multiplied by both coverages. The adsorbate's atoms vibrate harmonically on a rigid slab, with imaginary modes and those under 50 cm⁻¹ raised to that, which understates the entropy of what is loosely bound. They leave out the layer's own vibrations and the entropy of its arrangements.", "°C": [200, 300, 400], "forward": {"rev-vdW-DF2_zero_point_change_to_the_top_eV": -0.18, "rev-vdW-DF2_prefactor_over_the_top_at_300_°C_per_s": "2.0e+12", "log10_rate_constant_per_s": {"rev-vdW-DF2": [1.9, 3.8, 5.1], "r²SCAN+rVV10": [3.0, 4.7, 5.8], "optB88-vdW": [-0.1, 2.1, 3.6], "RPBE": [-4.4, -1.4, 0.7], "range": [7.4, 6.1, 5.1], "range_without_RPBE": [3.1, 2.6, 2.2]}}, "backward": {"rev-vdW-DF2_zero_point_change_to_the_top_eV": 0.03, "rev-vdW-DF2_prefactor_over_the_top_at_300_°C_per_s": "1.7e+11", "log10_rate_constant_per_s": {"rev-vdW-DF2": [-0.9, 1.2, 2.7], "r²SCAN+rVV10": [0.8, 2.6, 3.9], "optB88-vdW": [-2.4, 0.0, 1.7], "RPBE": [-13.5, -9.2, -6.1], "range": [14.3, 11.8, 10.0], "range_without_RPBE": [3.2, 2.6, 2.2]}}, "from_the_gas": {"about": "Of an ideal gas that is trapped at every collision, and then either leaves or takes this step, on 15 sites a nm². It assumes a free way to where the path begins, which may be a ready hole in the layer, so the real chance may be orders of magnitude lower.", "collisions_per_site_and_s_at_10_Pa": [12000.0, 11000.0, 10000.0], "log10_chance_per_collision_if_the_way_in_is_free": {"rev-vdW-DF2": [-11.7, -10.6, -9.7], "r²SCAN+rVV10": [-8.2, -7.7, -7.3], "optB88-vdW": [-14.2, -12.6, -11.4], "RPBE": [-34.5, -29.4, -25.7], "range": [26.3, 21.7, 18.4], "range_without_RPBE": [6.0, 4.9, 4.1]}}}, "in_rev-vdW-DF2": {"apart": {"CH3CH2OH*": "O to 1 Mo", "CH3CHOH*": "it lies clear of the slab", "H*": "H to 3 Mo"}, "along_the_path": {"before": {"eV_against_the_top_on_the_structures_mesh": -0.99, "parting_C5–H7_Å": 1.1, "bonded": "O to 2 Mo"}, "top": {"eV_against_the_top_on_the_structures_mesh": 0.0, "parting_C5–H7_Å": 1.5, "bonded": "C to 1 Mo; H to 2 Mo; O to 2 Mo"}, "after": {"eV_against_the_top_on_the_structures_mesh": -0.38, "parting_C5–H7_Å": 2.08, "bonded": "C to 1 Mo; H to 3 Mo; O to 2 Mo"}}, "at_the_top": {"bonds_to_the_slab_Å": {"C5–Mo(s)": [2.46], "H7–Mo(s)": [1.82, 2.14], "O8–Mo(s)": [2.29, 2.32]}, "own_bonds_Å": {"C1–H2": 1.1, "C1–H3": 1.09, "C1–H4": 1.1, "C1–C5": 1.5, "C5–H6": 1.09, "C5–O8": 1.48, "O8–H9": 0.99}, "bader_charge_e": -0.18, "bader_charges_e": {"C1": 0.02, "H2": 0.08, "H3": 0.06, "H4": 0.03, "C5": 0.19, "H6": 0.08, "H7": -0.15, "O8": -1.1, "H9": 0.61}, "work_function_eV": {"the_layer_alone": 6.63, "with_it": 6.17}, "wavenumbers_cm-1": "962i 159 183 242 257 279 292 439 465 594 765 792 940 992 1025 1145 1213 1304 1364 1424 1432 1651 2932 3024 3040 3080 3390", "to_the_nearest_spectators_Å": ["H3–O(l) 2.29", "H9–C(l) 2.47", "H6–C(l) 2.57"], "structure_Å": "C1 0.00 0.00 3.58; H2 -0.26 -1.01 3.93; H3 1.08 0.07 3.45; H4 -0.32 0.72 4.35; C5 -0.78 0.28 2.32; H6 -1.85 0.20 2.53; H7 0.21 -0.31 1.36; O8 -0.54 1.65 1.82; H9 -0.59 2.33 2.54; Mo(s) -1.02 -0.78 0.11; Mo(s) 1.69 -0.80 -0.11; Mo(s) -1.94 1.86 0.02; Mo(s) 0.78 1.77 -0.09; O(l) 3.29 -0.16 2.85; C(l) -0.97 4.62 1.73; C(l) -4.27 -0.46 1.93"}}, "notes": ["CH3CHOH* is bound differently on the clean face (C to 2 Mo; H to 1 Mo; O to 1 Mo), so the two faces' values are of unlike states.", "In RPBE the reactant lies above the free molecule at this structure, so barriers and rates from that state mean little there."], "doubts": ["Some of these results are doubtful; see the notes after them."], "notes_on_the_results": {"doubts": ["CH3CHOH* has no bond to the surface, but a Bader charge of +0.84 e in rev-vdW-DF2. The energy of such a transfer of charge depends on the cell's area, and these functionals tend to overstate it."]}, "run_times": ["a search for a fragment's layers with the learned potential PET-MAD (104 atoms): 2,762 s on 16 vCPUs (AMD EPYC).", "anneals by molecular dynamics, and relaxations with a learned potential, and not DFT (88 atoms): 91 s on one shared H100.", "relaxations with a learned potential, and not DFT (88 atoms): 1 s on one shared H100.", "rev-vdW-DF2 relaxation of a slab in our DFT code, 4 runs (88 atoms): 81 to 189 s each on 16 vCPUs (AMD EPYC).", "rev-vdW-DF2 single point on a slab in our DFT code, with a search for lower electronic states, 4 runs (88 to 97 atoms): 43 to 580 s each on 16 vCPUs (AMD EPYC, Intel Xeon).", "a search for a fragment's poses with the learned potential PET-MAD (73 atoms): 307 s on 16 vCPUs (AMD EPYC).", "a search for a step's saddles with the learned potential PET-MAD, 2 runs (73 to 97 atoms): 495 to 1,757 s each on 16 vCPUs (AMD EPYC, Intel Xeon).", "a search for a fragment's poses among spectators with the learned potential PET-MAD (97 atoms): 463 s on 16 vCPUs (AMD EPYC).", "rev-vdW-DF2 search for a saddle and its ends in our DFT code, with the learned potential PET-MAD choosing the steps (97 atoms): 3,605 s on 16 vCPUs (Intel Xeon).", "r²SCAN+rVV10 single point on a slab in our DFT code, with a search for lower electronic states, 2 runs (88 to 97 atoms): 214 to 397 s each on 16 vCPUs (AMD EPYC, Intel Xeon).", "optB88-vdW single point on a slab in our DFT code, with a search for lower electronic states, 2 runs (88 to 97 atoms): 58 to 65 s each on 16 vCPUs (AMD EPYC).", "RPBE single point on a slab in our DFT code, with a search for lower electronic states, 2 runs (88 to 97 atoms): 53 to 58 s each on 16 vCPUs (AMD EPYC).", "rev-vdW-DF2 force constants of an adsorbate by finite differences in our DFT code, 2 runs (97 atoms): 776 to 1,233 s each on 16 vCPUs (Intel Xeon)."]}